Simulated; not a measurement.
{"formula": "Sc2CoNiGa", "space_group": "Imm2", "property": "magnetic ground state among collinear orders", "method": {"name": "r²SCAN", "program": "dft", "known_error": "On metals of V to Ni other than oxides and halides in our tests, it told rightly whether a magnet has a net moment or is an antiferromagnet in 82 of 96, made strong magnets' net moments 14% too large on average, and gave moments to 13 of 22 that have no magnetic order. Its competing phases and elements may have used one too. Put on one zero, their energies agreed within 0.13 meV per atom in nine of ten, but about one magnetic run in fifty ended in another state."}, "notes": ["The moments are spins alone, and a site's is that within a sphere whose radius is about 0.4 of its atom's shortest bond.", "r²SCAN puts the magnetic metals Cr, Fe and Co too low in energy beside many of their compounds, so one that has been made can seem unstable, most of all where that element is among its competing phases.", "Plain r²SCAN's moments in the antiferromagnetic metals that we tested were about right where the measured ones are large, but 1 to 2 μB too high where those are about 2 μB or less. Plain r²SCAN also gives moments, small or large, to many metals that have no magnetic order."], "caution": "Some of these results are doubtful; see the notes after them.", "structure": {"cell": {"a": 4, "b": 7.554, "c": 5.172}, "sites": [["Sc", "4d", 0, 0.2964, 0], ["Co", "2a", 0, 0, 0.2778], ["Ni", "2a", 0, 0, 0.7329], ["Ga", "2b", 0, 0.5, 0.5078]], "relaxed_in": "r²SCAN", "starting_structure": "a calculated one from the Open Quantum Materials Database"}, "values": {"magnetic_order": "antiferromagnetic", "kind_of_order_is_decided_in_this_method": false, "net_moment_μB_per_formula_unit": 0.0, "site_moments_μB": {"Co": [0.37, -0.37]}, "list_of_orders": [{"order": "the ground state's order (spins opposed in all of the Co–Co pairs at 4.00 Å and half at 4.99 Å)", "energy_meV_per_magnetic_atom": -0.7}, {"order": "no moments", "energy_meV_per_magnetic_atom": 0}]}, "ground_state": {"method": "r²SCAN", "program": "dft", "energy_above_hull_meV_per_atom": 44}, "notes_on_the_results": {"notes": ["By their coarse meshes of k-points, the list's energies can be several meV off.", "The magnetic order is undecided, since the lowest states are too close to rank with confidence. The values are for one of them. Spins are opposed in all of the Co–Co pairs at 4.00 Å and in half at 5.00 Å. The spins form alternating (110) layers, 3.5 Å apart. Only some starts reach its moments, and DFT often gives such a metal moments that the real one lacks, so this one's may not be real.", "This is the lowest state found from eight collinear starts. The list's distances and energies, per Co, are from rougher runs with fewer k-points, on the structure relaxed from parallel spins. With the two compared states relaxed and with the full k-points, this state lies 0.9 meV per Co below the state without moments."]}}